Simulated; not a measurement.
{"formula": "Ba4YNb3O12", "space_group": "Im-3m", "property": "relaxed structure and formation energy", "method": {"name": "r²SCAN", "program": "dft", "known_error": "On oxides and halides in our tests, it missed measured formation enthalpies by 0.07 eV per atom and volumes by 1% on average. Its competing phases and elements may have used any of our builds. Put on one zero, their energies agreed within 0.13 meV per atom in nine of ten, but about one magnetic run in fifty ended in another state."}, "notes": ["A learned potential took the relaxation's first steps, and DFT finished it. No distortion of lower symmetry was looked for, except any that an order of spins or orbitals brings, so the crystal may be unstable against one.", "The hull is built from a list of measured and predicted phases of these elements, in the same method. Most of those were relaxed by a learned potential and then loosely by DFT, which in a few left the potential's cell as it was.", "In our tests the cohesive energies of 22 transition metals missed by 0.4 eV per atom on average, and a compound carries its elements' errors in proportion.", "The states at the Fermi level are averaged over about 0.1 eV.", "A label such as O1 counts that element's sites, in the structure's order.", "The formation energy is relative to bcc Ba, hcp Y (ferromagnetic in r²SCAN, unlike the real metal; the moments lower that metal by about 40 meV per Y atom), bcc Nb and O₂ molecules.", "Our list of phases has no other structure of this formula, so none was compared.", "Without a U, r²SCAN can turn an insulating oxide or halide with moments into a metal.", "r²SCAN can give a metal moments that are too large, or that the real one lacks, and can choose the wrong order."], "caution": "Some of these results are doubtful; see the notes after them.", "structure": {"cell": {"a": 8.339}, "sites": [["Ba", "8c", 0.25, 0.25, 0.25], ["Y", "2a", 0, 0, 0], ["Nb", "6b", 0, 0.5, 0.5], ["O", "12d", 0.25, 0, 0.5], ["O", "12e", 0.2639, 0, 0]], "relaxed_in": "r²SCAN", "before_relaxation": {"source": "a calculated one from the Alexandria database", "space_group": "Im-3m", "cell": {"a": 8.437}, "sites": [["Ba", "8c", 0.25, 0.25, 0.25], ["Y", "2a", 0, 0, 0], ["Nb", "6b", 0, 0.5, 0.5], ["O", "12d", 0.25, 0, 0.5], ["O", "12e", 0.2632, 0, 0]]}}, "values": {"formation_energy_eV_per_atom": -3.226, "energy_above_hull_meV_per_atom": 29, "cohesive_energy_eV_per_atom": 6.51, "band_gap_eV": 0.0, "states_at_fermi_level_per_eV_per_atom": 0.29, "unenhanced_sommerfeld_coefficient_mJ_per_K2_per_mol_of_atoms": 0.69, "density_g_per_cm3": 6.35, "volume_Å3_per_atom": 14.5, "magnetic_order": "ferromagnetic", "kind_of_order_is_decided_in_this_method": false, "net_moment_μB_per_formula_unit": 1.72, "dimensions_of_bonding": 3, "is_polar": false, "nearest_neighbours_Å": {"Nb–O": 1.97, "Y–O": 2.2, "Ba–O": 2.95}, "neighbours": {"Ba": "12 O at 2.95 Å [BaO₁₂ cuboctahedron]", "Y": "6 O at 2.20 Å [YO₆ octahedron]", "Nb": "6 O (2 at 1.97 and 4 at 2.08 Å) [NbO₆ octahedron]", "O1": "2 Nb at 2.08 Å (180° apart) and 4 Ba at 2.95 Å", "O2": "1 Nb at 1.97 Å, 1 Y at 2.20 Å and 4 Ba at 2.95 Å"}, "shortest_distances_of_other_pairs_Å": {"Ba–Y": 3.61, "Ba–Nb": 3.61}, "lowest_mixture_of_other_formulas": [{"formula": "BaNbO3", "space_group": "Pm-3m", "share_of_atoms": 0.5, "formation_energy_eV_per_atom": -3.116, "structure_is_from": "the Materials Project"}, {"formula": "Ba2YNbO6", "space_group": "Fm-3m", "share_of_atoms": 0.5, "formation_energy_eV_per_atom": -3.395, "structure_is_from": "the Materials Project"}], "energy_above_that_mixture_meV_per_atom": 29}, "notes_on_the_results": {"notes": ["Through its 12 O, Ba shares faces with 6 Ba, 2 Y and 6 Nb, and corners with 12 Ba. Through its 6 O, Y shares faces with 8 Ba, and corners with 6 Nb. Through its 6 O, Nb shares faces with 8 Ba, and corners with 2 Y and 4 Nb (Nb–O–Nb 180°).", "The magnetic order is undecided, since the lowest states are too close to rank with confidence.", "Its Fermi level lies about 0.8 eV above a gap of about 2.8 eV, with 2 electrons between them for every 20 atoms."]}, "run_times": {"relaxation_and_ground_state": ["The learned potential PET-MAD, first guess at the structure, which DFT may not use (20 atoms): 11 s on 4 vCPUs (AMD EPYC).", "r²SCAN single point, 12 runs: from 7 s (20 atoms, 4×4×4 k-mesh, light settings) to 40 s (40 atoms, 32 k-points, spin-polarised, light settings) on 4 vCPUs (AMD EPYC), summing to 3.7 min.", "r²SCAN single point, 5 runs (spin-polarised): from 10 s (20 atoms, 4×4×4 k-mesh, light settings) to 34 s (40 atoms, 32 k-points, light settings) on 16 vCPUs (AMD EPYC), summing to 83 s.", "r²SCAN relaxation, 4 runs (5×5×5 k-mesh, 4 steps): from 7 s (20 atoms) to 34 s (40 atoms, spin-polarised) on 16 vCPUs (AMD EPYC), summing to 88 s.", "r²SCAN single point with band energies, 2 runs (20 atoms, 7×7×7 k-mesh, spin-polarised): 13 s (bands at 11 k-points) and 21 s (bands at 47 k-points) on 16 vCPUs (AMD EPYC).", "Together these used 70 vCPU-minutes."]}}